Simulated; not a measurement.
{"formula": "BaHgS2", "space_group": "Pmc2_1", "property": "Bader charges", "method": {"name": "r²SCAN+rVV10, with Bader's analysis of the density", "program": "our DFT code", "known_error": "In our tests on over 100 crystals, our DFT code's and VASP's mean charges of an element differed by 0.01 e in the median, and by about 0.3 e at most, in perchlorates, where our DFT code's match a calculation with all the electrons."}, "notes": ["Sites are numbered by element in the order of the structure's list, and are given only where an element's atoms differ by 0.05 e or more.", "A Bader charge is not an oxidation state: in a salt it's usually smaller, and in an alloy it also counts how the atoms share the space.", "Our own script averages the atoms' charges, and gives any maximum of the density on a bond between two like atoms of a non-metal or metalloid to those atoms.", "The values leave out spin–orbit coupling.", "The remaining notes are on the crystal's structure and ground state.", "The gap in r²SCAN+rVV10 is typically 20 to 30% too narrow, by our tests."], "values": {"mean_charges_e": {"Ba": 1.5, "Hg": 0.48, "S": -0.99}, "charges_of_unlike_sites_e": {"S1": -0.87, "S2": -1.07, "S3": -1.0, "S4": -1.01}, "mean_basin_volumes_Å3": {"Ba": 26.7, "Hg": 25.8, "S": 29.3}}, "structure": {"cell": {"a": 4.218, "b": 14.363, "c": 7.337}, "sites": [["Ba", "2a", 0, 0.1015, 0], ["Ba", "2a", 0, 0.3911, 0.3221], ["Hg", "2b", 0.5, 0.142, 0.5035], ["Hg", "2b", 0.5, 0.3523, 0.8395], ["S", "2a", 0, 0.2234, 0.6155], ["S", "2b", 0.5, 0.0159, 0.2745], ["S", "2b", 0.5, 0.262, 0.1067], ["S", "2b", 0.5, 0.4688, 0.6142]], "relaxed_in": "r²SCAN+rVV10", "starting_structure": "a measured one from the Crystallography Open Database"}, "ground_state": {"method": "r²SCAN+rVV10", "program": "our DFT code", "energy_above_hull_meV_per_atom": 0, "magnetic_order": "none"}, "run_times": {"this_property": ["Our DFT code, r²SCAN+rVV10 single point with Bader charges (16 atoms, 84 k-points): 54 s on 4 vCPUs (AMD EPYC)."]}}